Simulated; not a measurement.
{"step": "the O vacancy + H₂ → 2 H on its cations", "site": "a vacancy of O", "place": "2.0 Å into the amorphous HfO₂ from interface 1, amorphous In₃GaZn₂O₈ under amorphous HfO₂", "stack": "amorphous HfO₂ on amorphous In₃GaZn₂O₈", "series": ["the reactions of one O vacancy (at O193, a vacancy of O) in a stack of amorphous HfO₂ on amorphous In₃GaZn₂O₈, by the reagent", "the step the O vacancy + H₂ → 2 H on its cations, at the O vacancy of amorphous HfO₂ in a stack of amorphous HfO₂ on amorphous In₃GaZn₂O₈, by its depth at interface 1, amorphous In₃GaZn₂O₈ under amorphous HfO₂", "the O vacancy + H₂ → 2 H on its cations, at the vacancy that O193 leaves in a stack of amorphous HfO₂ on amorphous InGa₃Zn₂O₈, and in stacks made from the same glass, by the channel's share of In among In and Ga"], "model": "The clean cell has 260 atoms and is 11.0 × 11.0 Å in the plane. It repeats 14 Å of amorphous In₃GaZn₂O₈ and 12 Å of amorphous HfO₂, with no vacuum. The periodic stack has 14 Å of amorphous In₃GaZn₂O₈ and 12 Å of amorphous HfO₂, with two abrupt interfaces and no hydrogen. Both glasses were melted and quenched together, with walls to keep their cations from mixing, on the learned potential NEP89, and then annealed on the learned potential PET-MAD, while a restraint kept the layers from polarising along the normal. This one was chosen from 8 that r²SCAN relaxed, by their energies, gaps, built-in fields and odd coordinations. It was quenched as InGaZnO₄, and In then replaced half of the Ga, evenly in depth and on the sites with more neighbours. r²SCAN aged it by keeping whichever of 812 local disturbances lowered it, and relaxed its atoms and its period at a fixed area. The glass rearranged on that replacement, with atoms moving by up to 2.3 Å, so a site may have other neighbours than in the InGaZnO₄ stack. The disorder of so small a cell leaves a built-in field of about 0.4 V/nm in the amorphous In₃GaZn₂O₈, in r²SCAN. It is one model of many possible local structures.", "method": "Plane-wave PAW DFT in our DFT code, with waves that fade out about a cutoff of 510 eV and end at 561, the one k-point (¼, ¼, ¼) and 0.01 eV of Gaussian smearing. A model of springs sketched routes for this step, with its possible partners and the sides from which they meet. A learned potential followed those, and proposed 2 routes. The meta-GGA r²SCAN took a single point at each one's top, and relaxed the ends of each, with all atoms free in a fixed lattice. It ran a climbing-image nudged elastic band of five inner images on 2 of them, and the one with about the lowest top is given, with a preference for the named bonds and for low ends. The values in the screened hybrid HSE06, the double range-separated hybrid HISS, r²SCAN+rVV10 and the GGA RPBE are single points on r²SCAN's structures. The periodic images of each stage's fitted dipole are removed by this study's own model of layered dielectrics. Every functional's start, top and end were solved with a search for lower electronic states. This is one step at one site of one model, and another mechanism can be lower. The energies have no vibrations, tunnelling or temperature.", "known_errors": "Against 10 measured activation energies of H₂'s reaction with dangling bonds and of the H's loss, with zero-point terms, HSE06 was 0.35 eV off on average (16% of their size). That missed our marks, but beat predicting no change between like cases. The others' mean misses were: HISS 0.36 eV (17%), r²SCAN 0.39 eV (18%). At the Si and Ge of a channel, its barriers counted from H₂ in the gas were on average 0.33 eV too low (21%), and its energies to free an H atom 0.48 eV too high (18%). Some of the measured barriers count from H₂ dissolved in the oxide, which could move that first error by 0.1 eV (6%) either way. Those are all in Si, SiGe, SiC or SiO₂, and no other material's, passivant's or step's energy was checked. In 162 cases drawn at random, a wider search from another seed found a top over 0.1 eV lower in r²SCAN for 11, by up to 1.05 eV (65% of its barrier). In 124 cases, VASP's r²SCAN barrier on the same structures differed by 0.01 eV on average (0.9%).", "notes": ["The hybrids' values are single points on r²SCAN's path.", "In r²SCAN another route's end, with the products placed otherwise, lies 0.13 eV under this one's, so the barrier from there is that much higher.", "In HSE06, HISS, r²SCAN, r²SCAN+rVV10 and RPBE the start has two electrons in the stack's own bands, or on atoms further from the site. Its energy then may depend on this thin cell, so no barrier or reaction energy uses it.", "In HSE06, HISS, r²SCAN, r²SCAN+rVV10 and RPBE the top has an electron in the stack's own bands, or on atoms further from the site. Its energy then may depend on this thin cell, so no barrier or reaction energy uses it."], "conventions": "The reaction energy is the end's less the start's. Each is this route's own local minimum, with the reactants or the products side by side, and their lowest form can lie well under it. Atoms keep their numbers in the clean stack, but for added ones and the site's own H, which follow those, and z runs across the layers. Each near atom is given in one periodic image, so a bond may cross the cell's edge. An IAO charge is an atom's charge in our DFT code's intrinsic atomic orbitals.", "bonds_in_r²SCAN": {"broken": ["Zn57–O113", "Hf179–H262", "H261–H262"], "formed": ["Zn51–O113", "Zn57–H262", "Hf144–H261", "Hf144–H262", "Hf178–H261", "Hf178–H262"]}, "paths": {"r²SCAN": {"note": "These energies are of the electronic state that the band followed. With the atoms unmoved, the search for lower states lowered the top by 0.11 eV. Only the start, top and end were searched.", "distance_along_it_angstrom": [0.0, 1.05, 2.03, 2.96, 4.11, 5.43, 6.65], "uncorrected_energy_eV": [0.0, 0.13, 0.31, 1.73, 0.99, 0.95, 0.91], "lengths_angstrom": {"Zn51–O113": [3.17, 2.35, 2.13, 2.0, 1.94, 1.93, 1.92], "Zn57–O113": [2.03, 2.17, 2.62, 2.75, 2.68, 2.55, 2.38], "Zn57–H262": [2.61, 2.45, 2.28, 1.65, 1.57, 1.61, 1.72], "Hf144–H261": [3.52, 3.14, 2.65, 2.18, 1.91, 1.77, 1.79], "Hf144–H262": [3.06, 2.77, 2.51, 2.46, 2.07, 2.09, 2.32], "Hf178–H261": [2.63, 2.6, 2.63, 2.48, 1.93, 1.82, 1.84], "Hf178–H262": [3.03, 3.14, 3.3, 3.04, 3.32, 2.88, 2.34], "Hf179–H261": [2.28, 2.41, 2.62, 2.24, 2.47, 2.86, 3.21], "Hf179–H262": [2.13, 2.34, 2.8, 3.07, 3.33, 2.94, 2.73], "H261–H262": [0.77, 0.76, 0.75, 1.11, 1.87, 2.03, 2.22]}}}, "hydrogen's_vibrations_in_r²SCAN": {"moving_atoms_with_all_others_held": ["H261", "H262"], "harmonic_modes_per_cm": {"start": [524, 583, 813, 899, 1186, 3843], "top": ["435i", 542, 813, 863, 964, 1230], "end": [805, 854, 1016, 1267, 1410, 2157]}, "zero_point_energy_to_add_eV": {"barrier": {"H": -0.213, "D": -0.151}, "reverse_barrier": {"H": -0.192, "D": -0.136}, "reaction_energy": {"H": -0.021, "D": -0.015}}}, "electrons_in_HSE06": {"gap of amorphous In₃GaZn₂O₈, eV": 2.26, "start": {"iao_charges": {"H261": 0.09, "H262": -0.03, "Zn57": 1.51, "Hf144": 1.57, "Hf179": 1.49, "Hf178": 1.48}}, "top": {"iao_charges": {"H261": -0.14, "H262": -0.21, "Zn57": 1.42, "Hf144": 1.5, "Hf179": 1.5, "Hf178": 1.47}, "hirshfeld_spins": {"Zn57": 0.17, "H262": 0.15, "H261": 0.13, "Hf179": 0.09}}, "end": {"iao_charges": {"H261": -0.18, "H262": -0.41, "Zn57": 1.49, "Hf144": 1.37, "Hf179": 1.55, "Hf178": 1.36}, "localised orbitals over the valence edge of amorphous In₃GaZn₂O₈": [{"eV": -0.26, "spin": "both", "filling": 1.0, "largest_shares": {"O88": 0.14, "H262": 0.13, "O113": 0.12, "H261": 0.04}}, {"eV": 0.44, "spin": "both", "filling": 1.0, "largest_shares": {"H261": 0.28, "H262": 0.09, "O113": 0.09, "O242": 0.07}}]}}, "ends_in_r²SCAN": {"start": [{"atom": "H261", "bonds_angstrom": {"H262": 0.771}}, {"atom": "H262", "bonds_angstrom": {"H261": 0.771, "Hf179": 2.134}, "bond_angles_degrees": [90.6]}, {"atom": "Zn57", "bonds_angstrom": {"O85": 1.868, "O117": 1.944, "O113": 2.035, "O73": 2.111}, "bond_angles_degrees": [81.8, 99.2, 101.0, 114.6, 128.6, 131.2]}, {"atom": "Hf144", "bonds_angstrom": {"O237": 1.997, "O113": 2.023, "O128": 2.089, "O91": 2.094, "O212": 2.146, "O195": 2.34}}, {"atom": "Hf179", "bonds_angstrom": {"O128": 2.054, "O190": 2.095, "O127": 2.12, "H262": 2.134, "O187": 2.165, "O129": 2.17, "O140": 2.204, "O97": 2.66}}, {"atom": "Hf178", "bonds_angstrom": {"O242": 1.955, "O137": 2.028, "O88": 2.044, "O113": 2.063, "O97": 2.193, "O252": 2.285}}], "end": [{"atom": "H261", "bonds_angstrom": {"Hf144": 1.787, "Hf178": 1.843}, "bond_angles_degrees": [119.2]}, {"atom": "H262", "bonds_angstrom": {"Zn57": 1.716, "Hf144": 2.318, "Hf178": 2.336}, "bond_angles_degrees": [84.5, 99.3, 102.9]}, {"atom": "Zn57", "bonds_angstrom": {"H262": 1.716, "O85": 1.904, "O117": 2.01, "O73": 2.126}, "bond_angles_degrees": [79.9, 96.9, 98.8, 105.7, 113.2, 140.0]}, {"atom": "Hf144", "bonds_angstrom": {"H261": 1.787, "O237": 2.067, "O113": 2.097, "O91": 2.145, "O128": 2.167, "O212": 2.211, "H262": 2.318, "O195": 2.544}}, {"atom": "Hf179", "bonds_angstrom": {"O128": 2.039, "O190": 2.05, "O127": 2.141, "O187": 2.191, "O129": 2.202, "O140": 2.28, "O97": 2.5}}, {"atom": "Hf178", "bonds_angstrom": {"H261": 1.843, "O242": 1.995, "O88": 2.076, "O137": 2.142, "O113": 2.152, "O97": 2.244, "H262": 2.336, "O252": 2.642}}]}, "near_atoms_in_r²SCAN_angstrom": {"start": {"H262": [0.5, -0.13, 1.14], "H261": [0.25, -0.65, 1.66], "Zn57": [-1.57, -0.14, -0.44], "O237": [1.2, 0.9, -1.87], "Hf144": [1.67, -1.02, -1.54], "O113": [-0.11, -1.53, -0.72], "O190": [1.42, 1.69, 1.58], "O73": [-1.79, 1.24, 1.14], "O117": [-2.77, -1.19, 0.68], "O88": [-0.78, -1.93, 2.3], "Hf178": [-0.23, -3.04, 0.68], "O85": [-1.9, 0.95, -1.92], "Hf179": [2.41, -0.08, 2.1], "O128": [2.81, -0.64, 0.17], "Hf168": [-0.43, 2.12, 2.49], "Hf164": [-2.42, -0.66, 2.6], "O97": [1.65, -2.61, 1.72], "O248": [-1.09, 0.52, 3.66], "Zn51": [-1.79, -2.6, -3.19], "O127": [1.26, -0.82, 3.72], "O212": [1.31, -1.49, -3.6], "O91": [2.76, -2.78, -1.86], "O137": [-2.08, -3.87, 0.59], "O257": [-3.03, -2.29, -1.91], "O195": [3.72, -0.23, -2.35], "O129": [4.13, 1.12, 1.56], "O242": [0.87, -4.31, -0.33], "O140": [3.05, 0.99, 3.92], "O187": [3.75, -1.54, 2.97], "O252": [-0.24, -4.57, 2.37], "In2": [3.58, -1.85, -3.78], "Hf147": [2.7, -4.67, -1.19], "Hf165": [3.09, -0.97, 4.92]}, "top, those over 0.1 Å from the start": {"H262": [0.0, 0.0, 0.0], "H261": [0.75, -0.67, 0.48], "Zn57": [-1.58, 0.09, -0.46], "O113": [-0.14, -2.1, -1.28], "O190": [1.33, 1.55, 1.56], "O73": [-1.9, 1.32, 1.19], "O117": [-2.72, -1.15, 0.56], "Hf178": [-0.17, -2.97, 0.59], "O85": [-1.99, 0.84, -2.17], "Hf179": [2.33, -0.22, 1.99], "O128": [3.02, -0.82, 0.14], "Hf164": [-2.39, -0.65, 2.5], "Zn51": [-1.34, -2.47, -2.83], "O257": [-3.04, -2.47, -2.0], "O242": [0.99, -4.42, -0.11]}, "end, those over 0.1 Å from the start": {"H262": [0.29, -0.55, 0.33], "H261": [1.54, -2.32, -0.18], "Zn57": [-1.2, -0.08, -0.38], "Hf144": [1.58, -1.14, -1.51], "O113": [-0.33, -2.02, -1.46], "O190": [1.35, 1.55, 1.57], "O117": [-2.61, -1.2, 0.52], "Hf178": [-0.09, -2.85, 0.51], "Hf179": [2.38, -0.15, 2.03], "O128": [2.91, -0.65, 0.13], "Hf164": [-2.35, -0.69, 2.47], "O97": [1.69, -2.55, 1.85], "Zn51": [-1.46, -2.48, -2.95], "O212": [1.37, -1.47, -3.69], "O91": [2.78, -2.84, -2.0], "O137": [-1.96, -3.89, 0.47], "O257": [-3.13, -2.56, -2.07], "O242": [0.87, -4.49, -0.1], "O252": [-0.25, -4.62, 2.47]}}, "other_routes_in_r²SCAN": ["Its top lies 0.03 eV over the given one's."], "run_times": ["r²SCAN relaxation in our DFT code (260 atoms): 135 s on 16 vCPUs (AMD EPYC).", "r²SCAN single point with a search for lower states in our DFT code, 6 runs (259 to 261 atoms): 209 to 1,066 s each on 32 vCPUs (AMD EPYC).", "sketches of the reaction's routes from a model of springs: 3 s on 2 vCPUs (AMD EPYC).", "searches for saddles and their ends with a learned potential, and not DFT (261 atoms): 35 s on one shared H100.", "r²SCAN single point in our DFT code, 2 runs (261 atoms): 105 to 111 s each on 16 vCPUs (AMD EPYC).", "r²SCAN relaxation of a reaction's end in our DFT code, 5 runs (259 to 261 atoms): 169 to 398 s each on 16 vCPUs (AMD EPYC).", "r²SCAN elastic band in our DFT code, 2 runs (261 atoms): 1,193 to 1,499 s each on 32 vCPUs (AMD EPYC).", "HSE06 single point with a search for lower states in our DFT code, 4 runs (261 atoms): 65 to 149 s each on one H200.", "HSE06 single point with a search for lower states in our DFT code, 2 runs (259 to 260 atoms): 63 to 70 s each on one H100.", "HISS single point with a search for lower states in our DFT code, 5 runs (260 to 261 atoms): 79 to 187 s each on one H200.", "HISS single point with a search for lower states in our DFT code (259 atoms): 89 s on one H100.", "RPBE single point with a search for lower states in our DFT code, 6 runs (259 to 261 atoms): 120 to 408 s each on 32 vCPUs (AMD EPYC, Intel Xeon).", "r²SCAN+rVV10 single point with a search for lower states in our DFT code, 6 runs (259 to 261 atoms): 118 to 592 s each on 32 vCPUs (AMD EPYC).", "r²SCAN displacements of hydrogen in our DFT code, 3 runs (261 atoms): 702 to 856 s each on 16 vCPUs (AMD EPYC)."]}